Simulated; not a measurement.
{"formula": "Sn5S2I6", "space_group": "C2/m", "property": "Mössbauer parameters", "of": {"nucleus": "119Sn"}, "method": {"name": "r²SCAN+rVV10", "program": "dft", "known_error": "In our tests its isomer shifts missed 27 measured ones by 0.12 mm/s on average, and its splittings were typically a quarter off, and too large for tin(II)."}, "notes": ["The parameters are for atoms at rest. Velocities are for the γ ray of 23.87 keV. The splitting has the sign of eQVzz, for the excited level's tabulated quadrupole moment Q of −132 mb (Stone, IAEA, INDC(NDS)-0833, 2021). A site's number counts its element's sites in the structure's order.", "The isomer shift is against CaSnO₃ or SnO₂, from the density at the nucleus by a straight line that is fitted to the measured shifts of 27 sites. How well it ranks similar crystals hasn't been tested.", "Spin–orbit coupling is left out, which can move the gradients at and beside Sn and I. In our tests it moved some heavy elements' by next to nothing, and Bi's in Bi₂Se₃ by over half.", "The remaining notes are on the crystal's structure and ground state.", "The gap in r²SCAN+rVV10 is typically 20 to 30% too narrow, by our tests.", "With spin–orbit coupling a gap in r²SCAN+rVV10 is usually too narrow, so it needn't be nearer the real one than the gap without."], "structure": {"cell": {"a": 14.187, "b": 4.384, "c": 14.384, "beta": 97.79}, "sites": [["Sn", "2a", 0, 0, 0], ["Sn", "4i", 0.1286, 0, 0.4712], ["Sn", "4i", 0.2232, 0, 0.759], ["S", "4i", 0.2836, 0, 0.5925], ["I", "4i", 0.1149, 0, 0.2069], ["I", "4i", 0.3639, 0, 0.0626], ["I", "4i", 0.4201, 0, 0.3537]], "relaxed_in": "r²SCAN+rVV10", "starting_structure": "a guess, made by putting other elements into another crystal's structure, and relaxing or resizing it with learned potentials"}, "values": {"sites": {"Sn1": {"isomer_shift_mm_per_s": 4.01, "quadrupole_splitting_mm_per_s": -0.54, "Vzz_1e21_V_per_m2": 6.56, "asymmetry": 0.06, "Vzz_axis": "towards a neighbouring I"}, "Sn2": {"isomer_shift_mm_per_s": 3.56, "quadrupole_splitting_mm_per_s": 1.31, "Vzz_1e21_V_per_m2": -15.4, "asymmetry": 0.37, "Vzz_axis": "at 22° to its shortest bond (to S)"}, "Sn3": {"isomer_shift_mm_per_s": 3.8, "quadrupole_splitting_mm_per_s": 0.88, "Vzz_1e21_V_per_m2": -10.7, "asymmetry": 0.03, "Vzz_axis": "towards a neighbouring S"}}, "mean_isomer_shift_mm_per_s": 3.75}, "ground_state": {"method": "r²SCAN+rVV10", "program": "dft", "energy_above_hull_meV_per_atom": 4, "magnetic_order": "none"}, "notes_on_the_results": {"notes": ["By Löwdin's projections, Sn1's valence shell holds 1.96 s and 1.70 p electrons, of which the p orbital along the axis of Vzz holds 0.53 electrons, and the two across it 0.58 each on average; Sn2's valence shell holds 1.86 s and 1.70 p electrons, of which the p orbital along the axis of Vzz holds 0.66 electrons, and the two across it 0.52 each on average; Sn3's valence shell holds 1.93 s and 1.66 p electrons, of which the p orbital along the axis of Vzz holds 0.60 electrons, and the two across it 0.53 each on average. These counts move charge from anions to cations, so they compare only between sites with like neighbours, and to about 0.03 electron. In our tests an imbalance of under 0.2 electron followed the gradient poorly. In a few test crystals an s electron was worth about +3.6 mm/s of shift, and a p electron −0.4."]}, "run_times": {"this_property": ["r²SCAN+rVV10 single point with electric field gradients (13 atoms, 96 k-points): 18 s on 16 vCPUs (Intel Xeon).", "r²SCAN+rVV10 single point (13 atoms, 96 k-points): 19 s on 16 vCPUs (Intel Xeon).", "Together these used 9.9 vCPU-minutes."]}}